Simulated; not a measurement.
{"title": "A matched pair for the selective deposition of HfO₂: HfCl₄, with BuPO₃H₂ as the inhibitor, on oxidised TiN and on SiO₂", "precursor": "HfCl₄ [hafnium tetrachloride]", "inhibitor": "BuPO₃H₂ [butylphosphonic acid]", "co-reactant": "H₂O [water]", "series": ["Selective deposition: HfCl₄ [hafnium tetrachloride], after BuPO₃H₂ [butylphosphonic acid], on two surfaces. The first is each member in turn, and the second is amorphous SiO₂ with 4.1 OH per nm²", "Selective deposition: HfCl₄ [hafnium tetrachloride], after each inhibitor, on two surfaces. The first is TiN(111), with a full layer of O in the places of the next N, and H on one O in three, and the second is amorphous SiO₂ with 4.1 OH per nm²"], "method": "Plane-wave PAW DFT, on periodic slabs. Learned potentials quenched any glass and proposed the poses and paths, and r²SCAN+rVV10 refined the lowest, so it gives the structures, bond lengths and charges. The other functionals' energies are single points on those structures, with hybrids only where the slab has a gap. A lower pose or path may exist, and only a few sorts of first reaction were searched. On a layer those were up to three sorts at what is left of the surface, and one attack on the inhibitor.", "known_errors": "Such calculations failed our test of whether they predict a measured selectivity. A kinetic rule, which we fixed beforehand, turned their energies into a call of growth on one surface, on the other, or with no selectivity. It was right for 22 of 50 published cases (44%), where always saying “no selectivity” is right for 25. Of the 25 selective cases it got 6 and had 3 backwards, and it called 9 of the other 25 selective. Where all the functionals agreed it was right for 19 of 38. On 24 further cases it got 11, as does that same guess. This tests the slabs, the energies and that rule together, and says nothing of any one energy's accuracy. The simpler comparisons of rates that are given here weren't tested themselves, and neither they nor the methods' agreement should be read as a forecast of whether or where a film grows. Each surface is one small, ideal patch, which is taken to stay as it is. A rate is that of the most reactive site that was found, however scarce, so a face with few such sites can seem as reactive as one with many. Steps, grain boundaries, dirt, later reactions, the precursor's decomposition in the gas and the growth of nuclei are left out, so a ratio of first steps' rates isn't a film's selectivity. This method's transition states missed our check against measurements: r²SCAN+rVV10 put 18 of 19, mostly of small molecules on silicon and metals, lower against the gas than experiments do, and was off by 0.38 eV on average (76% of their mean size, or 3.7 decades in a rate at 250 °C), and rev-vdW-DF2 by 0.30 eV (59%). A second check judged r²SCAN+rVV10's mean errors by pass marks that we fixed beforehand. Its measurements are mostly of small molecules, and its desorptions mostly of weakly bound ones, near 200 K. The 55 free-energy barriers to desorption from metals were 22% off, mostly too high, which passes, but is no better than guessing one value for all (rev-vdW-DF2 was 30% off, mostly too low, and misses). Without Au and Ag r²SCAN+rVV10's error is 32%, which would miss. The 31 on bare oxides and graphite were 18% off, which passes (rev-vdW-DF2 was 29% off, and misses). The 20 prefactors of desorption were 1.5 decades off, mostly too high, which only just passes, but is no better than guessing one value for all. The 16 free-energy barriers to a first reaction on metals were 26% off, mostly too low, which misses (rev-vdW-DF2 was 26% off, mostly too low, and misses). The 14 free-energy barriers to a layer's decomposition on metals were 51% off, mostly too high, which misses, and is no better than guessing one value for all (rev-vdW-DF2 was 50% off, and misses). The worst was four times too high, in a perfect layer that left its fragments no free site, and 3 more layers gave no value. The 10 chances that a precursor reacts at a collision were 4.2 decades off, too high in 8, which misses, and is no better than guessing one value for all (rev-vdW-DF2 was 4.0 decades off, too high in 8, and misses). About half of those references are our estimates from the dose that saturates a face, whereas the calculation is for its best site. The 12 chances that H₂ or CH₄ reacts at a collision with a metal were 1.6 decades off, too high in 12, which passes (rev-vdW-DF2 was 1.0 decades off, too high in 10, and passes). The 43 full layers' densities were 27% off, which misses. On metals the outcome was right for 42 of 43 molecules that react on heating, and 18 of 27 that leave whole, which misses. Another 5 of its slowest cases hadn't ended. No rate was checked for a precursor of Mo, Ru or Hf, on a native oxide, or for any precursor on a layer. Our oxidised TiN ends in a closed, ordered layer, in which each O is bonded to three Ti, with no terminal OH or open Ti. In r²SCAN+rVV10 at 250 °C, eight inhibitors reacted 3 to 26 decades more slowly on it than on our amorphous TiO₂, so a real, disordered oxide on TiN may be far more reactive. The SiO₂ slab isn't in its lowest form. The values here count from the slab as it was prepared, unless they say otherwise.", "definitions": "Energies are electronic ones, in eV, with no zero-point term. A binding energy, a top and a reaction energy count from the surface and the molecule apart, and are negative where they lie lower. A reaction's top is its highest saddle, or what stands in for one, and its products may lie higher still. Its barrier is that top above the whole molecule's bound state, as it's given. No barrier was searched between that state and the gas or a path's start, so the desorption barrier is taken as the binding's size. A reaction's values are those of the site where its path was followed, and its product may lie lower at another. A table of the fastest reaction's rates takes each method's own fastest at each temperature. But on a layer each reaction's way in from the gas was followed too, and gives the top where it's the harder step. A layer's loss counts from the intact layer, with any co-reactant apart. It's that of one of the better-held molecules, so a weaker one may go sooner, and the last ones later. A method that has no value for it is given r²SCAN+rVV10's in the fates. Those and the uptakes are a freshly dosed layer's, before any co-reactant. A star marks what is bound to the surface, and ·H a molecule or ligand that has taken up a hydrogen.", "rates": {"about": "Rates are by transition-state theory, from each named method's energies on r²SCAN+rVV10's structures, with a value for each temperature. The spread is the range of the methods' logarithms. rev-vdW-DF2 and optB88-vdW are close kin, so their agreement shows little. Gases are ideal, with their translation, rigid rotation, symmetry number and spin. Calculated vibrations are r²SCAN+rVV10's harmonic ones, of the whole molecule and of the surface's light atoms that it engages. A small imaginary one counts as real, and any under 50 cm⁻¹ is raised to that. Vibrations from the clean face are r²SCAN+rVV10's harmonic ones for the same sort of state without the inhibitor, so they leave out any entropy that crowding takes. Estimated vibrations come from a rule of ours, which turns a gas's rigid motions into soft vibrations and is fitted to calculated ones, so their prefactors are only typical ones. On 919 calculated states, most of them outside that fit, it misses the free energy's thermal part by 12% on average (about 13-fold in a rate at 280 °C), and by far more with bulky ligands, so it's shifted to match a like calculated state where there is one. Every site is taken to cover 0.2 nm², to match the calculated one, to ignore its neighbours and to trap each molecule that strikes it while it's empty. Desorption follows from that by detailed balance. “At once” marks a constant over kT/h, about 10¹³ s⁻¹, where this theory fails and no spread is given. A reaction's rate is how fast an unreacted site is converted for good, if that were its only reaction. A product can fall back until its by-product leaves, or until a further step uses it up, which is assumed to take a second. Only the time that a site spends unreacted is counted, so a rate can exceed that step's. A layer's group that leaves as a molecule counts as lost only once it's in the gas. The rate includes the wait for a molecule, so it can't exceed the collisions, and methods that all reach that limit may still differ on the barrier. Tunnelling, other conformers and a weakly bound molecule's free gliding are left out, so the spread isn't the whole error. These are single steps on an ideal face, and not rates of growth.", "celsius": [150, 250, 350], "pressures_Pa": {"precursor": 10, "inhibitor": 100, "co-reactant": 100}}, "surfaces": {"oxidised TiN": {"is": "TiN(111), with a full layer of O in the places of the next N, and H on one O in three", "note": "The full, ordered layer is an idealised ending.", "work_function_eV": {"r²SCAN+rVV10": 3.53}}, "SiO₂": {"is": "amorphous SiO₂ with 4.1 OH per nm²", "note": "This is one patch of 1.5 nm² of one glass, whose sites differ from each other and from other patches'. It has strained small rings, and hollows about 5 Å deep.", "slab's_band_edges_from_the_vacuum_eV": {"r²SCAN+rVV10": {"highest_filled": -8.15, "lowest_empty": -1.93}, "HSE06-D3(BJ)": {"highest_filled": -9.09, "lowest_empty": -1.75}}}}, "precursor_on_the_clean_surfaces": {"oxidised TiN": {"cell": "0.93 nm², 112 atoms before the gas, 3×3 k-points and 540 eV", "doubts": ["Some of these results are doubtful; see the notes after them."], "whole_molecule": {"held_by": "1 bond between its Hf and the face's O and 3 hydrogen bonds between its Cl and the face's H", "shortest_distances_Å": {"its Hf to the face's O": 2.01, "its Cl to the face's H": 1.93}, "its_most_stretched_bond": "Hf–Cl, by 6%", "bader_charge_of_the_bound_molecule_e": -0.05, "binding_energy_eV": {"r²SCAN+rVV10": -1.36, "rev-vdW-DF2": -1.13, "optB88-vdW": -1.34, "spread": "0.23 eV (17%)"}, "vibrations": "calculated", "desorption": {"log10_prefactor_per_second_at_250_C": 18.1, "log10_rate_constant_per_second": {"r²SCAN+rVV10": [2.4, 5.4, 7.4], "rev-vdW-DF2": [5.1, 7.6, 9.2], "optB88-vdW": [2.7, 5.6, 7.6], "spread": [2.7, 2.2, 1.8]}}}, "fastest_reaction_by_r²SCAN+rVV10_at_250_C": {"equation": "O–H* + HfCl₄ → O–HfCl₃* + HCl", "doubts": ["Some of these results are doubtful; see the notes after them."], "sort": "exchange of its Cl with the face's O–H", "lengths_at_its_top_Å": {"O–H, parting": 1.54, "H–Cl, forming": 1.36, "Hf–O, forming": 2.19}, "reaction_energy_with_the_by_product_in_the_gas_eV": {"r²SCAN+rVV10": -1.3, "rev-vdW-DF2": -1.12, "optB88-vdW": -1.27, "spread": "0.18 eV (14%)"}, "desorption_barrier_of_the_by_product_eV": {"r²SCAN+rVV10": 0.26, "rev-vdW-DF2": 0.24, "optB88-vdW": 0.3, "spread": "0.06 eV (23%)"}, "vibrations": "calculated", "log10_prefactor_per_second_at_250_C": 13.4, "notes_on_the_results": {"doubts": ["An approximate top stands in for its transition state, so its rate is rough.", "Its saddle is DFT's version of a proposed path's top, and wasn't joined to the reactants and the product, so a higher one may lie on the way."]}}, "notes_on_the_results": {"doubts": ["One of the face's protons moved to, or well towards, another atom under the bound molecule. The binding includes that, and no barrier to it was searched for."]}}, "SiO₂": {"cell": "1.45 nm², 101 atoms before the gas, 1×1 k-points and 540 eV", "whole_molecule": {"held_by": "2 bonds between its Hf and the face's O and 2 hydrogen bonds between its Cl and the face's H", "shortest_distances_Å": {"its Hf to the face's O": 2.32, "its Cl to the face's H": 2.36}, "its_most_stretched_bond": "Hf–Cl, by 6%", "bader_charge_of_the_bound_molecule_e": -0.04, "binding_energy_eV": {"r²SCAN+rVV10": -1.32, "rev-vdW-DF2": -1.03, "optB88-vdW": -1.28, "HSE06-D3(BJ)": -1.36, "ωB97M-V": -1.44, "spread": "0.41 eV (31%)"}, "vibrations": "calculated", "desorption": {"log10_prefactor_per_second_at_250_C": 17.4, "log10_rate_constant_per_second": {"r²SCAN+rVV10": [3.0, 5.7, 7.6], "rev-vdW-DF2": [6.4, 8.5, 9.9], "optB88-vdW": [3.5, 6.2, 8.0], "HSE06-D3(BJ)": [2.5, 5.4, 7.3], "ωB97M-V": [1.6, 4.6, 6.7], "spread": [4.8, 3.9, 3.2]}}}, "fastest_reaction_by_r²SCAN+rVV10_at_250_C": {"equation": "O–H* + HfCl₄ → O–HfCl₃* + HCl", "sort": "exchange of its Cl with the face's O–H", "lengths_at_its_top_Å": {"O–H, parting": 1.39, "H–Cl, forming": 1.43, "Hf–O, forming": 2.1}, "reaction_energy_with_the_by_product_in_the_gas_eV": {"r²SCAN+rVV10": -0.56, "rev-vdW-DF2": -0.43, "optB88-vdW": -0.59, "HSE06-D3(BJ)": -0.66, "ωB97M-V": -0.67, "spread": "0.24 eV (43%)"}, "desorption_barrier_of_the_by_product_eV": {"r²SCAN+rVV10": 0.5, "rev-vdW-DF2": 0.4, "optB88-vdW": 0.49, "HSE06-D3(BJ)": 0.43, "ωB97M-V": 0.49, "spread": "0.10 eV (20%)"}, "vibrations": "calculated"}}}, "inhibitor_on_the_clean_surfaces": {"oxidised TiN": {"cell": "0.93 nm², 112 atoms before the gas, 3×3 k-points and 540 eV", "whole_molecule": {"held_by": "1 hydrogen bond between its O and the face's H and 2 hydrogen bonds between its H and the face's O", "shortest_distances_Å": {"its O to the face's H": 1.42, "its H to the face's O": 1.58}, "its_most_stretched_bond": "O–H, by 5%", "bader_charge_of_the_bound_molecule_e": -0.02, "binding_energy_eV": {"r²SCAN+rVV10": -1.62, "rev-vdW-DF2": -1.5, "optB88-vdW": -1.61, "spread": "0.12 eV (7%)"}, "vibrations": "calculated", "desorption": {"log10_prefactor_per_second_at_250_C": 19.8, "log10_rate_constant_per_second": {"r²SCAN+rVV10": [0.6, 4.3, 6.8], "rev-vdW-DF2": [2.0, 5.4, 7.7], "optB88-vdW": [0.7, 4.4, 6.8], "spread": [1.4, 1.1, 0.9]}}}, "fastest_reaction_by_r²SCAN+rVV10_at_250_C": {"equation": "OH* + BuPO₃H₂ → O₂P(OH)Bu* + H₂O", "doubts": ["Some of these results are doubtful; see the notes after them."], "sort": "condensation of its O–H with the face's O–H group", "lengths_at_its_top_Å": {"O–H, parting": 1.47, "H–O, forming": 1.05, "Ti–O, forming": 1.98}, "reaction_energy_with_the_by_product_in_the_gas_eV": {"r²SCAN+rVV10": -0.47, "rev-vdW-DF2": -0.42, "optB88-vdW": -0.61, "spread": "0.19 eV (40%)"}, "vibrations": "calculated and estimated", "notes_on_the_results": {"doubts": ["A constrained structure stands in for its transition state, so its rate is rough."]}}}, "SiO₂": {"cell": "1.45 nm², 101 atoms before the gas, 1×1 k-points and 540 eV", "whole_molecule": {"held_by": "2 hydrogen bonds between its O and the face's H and 2 hydrogen bonds between its H and the face's O", "shortest_distances_Å": {"its O to the face's H": 1.61, "its H to the face's O": 1.77}, "bader_charge_of_the_bound_molecule_e": 0.02, "binding_energy_eV": {"r²SCAN+rVV10": -1.62, "rev-vdW-DF2": -1.52, "optB88-vdW": -1.73, "HSE06-D3(BJ)": -1.7, "ωB97M-V": -1.57, "spread": "0.21 eV (13%)"}, "vibrations": "calculated", "desorption": {"log10_prefactor_per_second_at_250_C": 20.7, "log10_rate_constant_per_second": {"r²SCAN+rVV10": [2.3, 5.8, 8.2], "rev-vdW-DF2": [3.5, 6.8, 9.0], "optB88-vdW": [1.0, 4.8, 7.3], "HSE06-D3(BJ)": [1.3, 5.0, 7.5], "ωB97M-V": [2.9, 6.3, 8.6], "spread": [2.5, 2.0, 1.7]}}}, "fastest_reaction_by_r²SCAN+rVV10_at_250_C": {"equation": "OH* + BuPO₃H₂ → O₂P(OH)Bu* + H₂O", "sort": "condensation of its O–H with the face's O–H group", "lengths_at_its_top_Å": {"O–H, parting": 1.57, "Si–O, parting": 2.0, "H–O, forming": 1.0, "Si–O, forming": 1.71}, "reaction_energy_with_the_by_product_in_the_gas_eV": {"r²SCAN+rVV10": -0.85, "rev-vdW-DF2": -0.8, "optB88-vdW": -0.96, "HSE06-D3(BJ)": -0.97, "ωB97M-V": -0.88, "spread": "0.17 eV (20%)"}, "the_same_with_the_product_settled_to_a_lower_form_which_the_rates_do_not_use_eV": {"r²SCAN+rVV10": -1.06, "rev-vdW-DF2": -1.01, "optB88-vdW": -1.19, "HSE06-D3(BJ)": -1.18, "ωB97M-V": -1.04, "spread": "0.18 eV (17%)"}, "desorption_barrier_of_the_by_product_eV": {"r²SCAN+rVV10": 0.46, "rev-vdW-DF2": 0.36, "optB88-vdW": 0.41, "HSE06-D3(BJ)": 0.38, "ωB97M-V": 0.41, "spread": "0.10 eV (22%)"}, "vibrations": "calculated", "log10_prefactor_per_second_at_250_C": 12.1}, "other_reactions": [{"equation": "BuPO₃H₂ → O₂P(OH)Bu* + H*, by O–H scission, opening one of the face's Si–O bonds", "doubts": ["Some of these results are doubtful; see the notes after them."], "r²SCAN+rVV10": {"reaction_energy_eV": -1.45}, "notes_on_the_results": {"doubts": ["At 250 °C its product mostly falls back.", "Its top has no imaginary vibration among the atoms that were moved, so it's very flat, or needs more of the face to move.", "Its reaction energy is that of a lower form of the product, to which no way was calculated."]}}]}}, "inhibitor_layers": {"oxidised TiN": {"form": "a layer of whole BuPO₃H₂ molecules (BuPO₃H₂ → BuPO₃H₂*)", "molecules_in_the_cell": 8, "molecules_per_nm2": 4.9, "height_Å": 8.9, "hydrogen_bonds": {"the face's O–H to its O": {"for_each_molecule": 0.6, "mean_Å": 1.66}, "its O–H to the face's O": {"for_each_molecule": 1.4, "mean_Å": 1.51}}, "share_of_the_face_hidden_from_above": 1.0, "widest_opening_from_above_Å": 0.2, "widest_opening_with_one_missing_Å": 1.3, "face's_protons_left_in_the_cell": {"O–H": 5}, "energy_of_adding_the_first_eV": {"r²SCAN+rVV10": -1.58, "rev-vdW-DF2": -1.44, "optB88-vdW": -1.64, "spread": "0.20 eV (13%)"}}, "SiO₂": {"form": "a layer of PC₄H₁₀O₃ from BuPO₃H₂, held by O–Si bonds, in place of some of the face's OH (BuPO₃H₂ + OH* → PC₄H₁₀O₃* + H₂O)", "molecules_in_the_cell": 5, "molecules_per_nm2": 3.4, "height_Å": 6.0, "bonds_to_the_face": {"O–Si": {"for_each_molecule": 1.0, "mean_Å": 1.62}}, "hydrogen_bonds": {"the face's O–H to its O": {"for_each_molecule": 0.2, "mean_Å": 1.59}, "its O–H to the face's O": {"for_each_molecule": 0.2, "mean_Å": 1.89}}, "share_of_the_face_hidden_from_above": 0.88, "widest_opening_from_above_Å": 2.2, "widest_opening_with_one_missing_Å": 2.9, "face's_protons_left_in_the_cell": {"O–H": 1}, "energy_of_adding_the_first_eV": {"r²SCAN+rVV10": -1.03, "rev-vdW-DF2": -1.0, "optB88-vdW": -1.17, "HSE06-D3(BJ)": -1.16, "ωB97M-V": -1.01, "spread": "0.17 eV (17%)"}, "loss_by_heat": {"equation": "C₄H₁₀O₃P* + H* → BuPO₃H₂", "doubts": ["Some of these results are doubtful; see the notes after them."], "note": "In r²SCAN+rVV10 its top is crossed far faster than this, and the rate is set by the escape of what leaves.", "reaction_energy_with_the_by_product_in_the_gas_eV": {"r²SCAN+rVV10": 3.76, "rev-vdW-DF2": 3.46, "optB88-vdW": 3.73, "HSE06-D3(BJ)": 3.72, "ωB97M-V": 3.72, "spread": "0.30 eV (8%)"}, "vibrations": "calculated", "notes_on_the_results": {"doubts": ["The layer is crowded, in that its weakest molecule gains 0.4 eV less than a lone one in r²SCAN+rVV10. Any one molecule's loss can relieve that, so a fast loss may only thin the layer.", "At the end of the path of C₄H₁₀O₃P* + H* → BuPO₃H₂, what should leave has given a proton away, and is still bonded to the face's Si. So that state isn't the equation's products, and no energy is given for those on the surface."]}}, "loss_by_H₂O": {"equation": "C₄H₁₀O₃P* + H₂O → BuPO₃H₂ + OH*", "doubts": ["Some of these results are doubtful; see the notes after them."], "vibrations": "calculated", "notes_on_the_results": {"doubts": ["One of its bonds parts where no saddle was located, so its saddle is that of another stage.", "The layer is crowded, in that its weakest molecule gains 0.4 eV less than a lone one in r²SCAN+rVV10. Any one molecule's loss can relieve that, so a fast loss may only thin the layer."]}}}}, "precursor_on_a_full_layer": {"oxidised TiN": "It wasn't calculated, since this layer isn't shown to stay at any of these temperatures, by any of the methods.", "SiO₂": {"cell": "1.45 nm², with 181 atoms in the slab and its layer, 1×1 k-points and a cutoff of 540 eV", "doubts": ["Some of these results are doubtful; see the notes after them."], "whole_molecule": {"held_by": "bonding of its Hf to an inhibitor's O and hydrogen bonding of its Cl to an inhibitor's H", "shortest_distances_Å": {"its Cl to an inhibitor's H": 2.11, "its Hf to an inhibitor's O": 2.06}, "height_of_its_Hf_above_the_undisturbed_layer's_highest_heavy_atom_Å": -3.4, "bader_charge_of_the_bound_molecule_e": -0.12, "binding_energy_eV": {"r²SCAN+rVV10": -2.01, "rev-vdW-DF2": -1.62, "optB88-vdW": -1.96, "HSE06-D3(BJ)": -2.02, "ωB97M-V": -2.24, "spread": "0.62 eV (31%)"}, "vibrations": "estimated", "desorption": {"log10_prefactor_per_second_at_250_C": 17.2, "log10_rate_constant_per_second": {"r²SCAN+rVV10": [-6.1, -1.7, 1.4], "rev-vdW-DF2": [-1.5, 2.1, 4.5], "optB88-vdW": [-5.5, -1.2, 1.8], "HSE06-D3(BJ)": [-6.2, -1.7, 1.3], "ωB97M-V": [-8.8, -3.8, -0.5], "spread": [7.3, 5.9, 5.0]}}}, "other_reactions": [{"equation": "O–H* + HfCl₄ → O–HfCl₃* + HCl", "doubts": ["Some of these results are doubtful; see the notes after them."], "r²SCAN+rVV10": {"reaction_energy_with_the_by_product_in_the_gas_eV": -0.07}, "notes_on_the_results": {"doubts": ["Its saddle wasn't followed down to the reactants and the products.", "In DFT its products didn't keep the equation's bonds while they lay together on the surface, so only their energy apart is given.", "Other bonds changed too, or an inhibitor was pushed up, and the energies include that."]}}], "notes_on_the_results": {"doubts": ["A proton of the surface has already moved in the bound state, from which no path was searched, so a barrier from it is an upper limit, and a rate that waits on it a lower one.", "Other bonds changed too, or an inhibitor was pushed up, and the energies include that."]}}}, "precursor_on_a_layer_with_one_molecule_missing": {"oxidised TiN": "It wasn't calculated, since this layer isn't shown to stay at any of these temperatures, by any of the methods.", "SiO₂": {"cell": "1.45 nm², with 165 atoms in the slab and its layer, 1×1 k-points and a cutoff of 540 eV", "whole_molecule": {"held_by": "bonding of its Hf to an inhibitor's O, hydrogen bonding of its Cl to an inhibitor's H and hydrogen bonding of its Cl to the face's H", "shortest_distances_Å": {"its Cl to an inhibitor's H": 2.13, "its Hf to an inhibitor's O": 2.1}, "height_of_its_Hf_above_the_undisturbed_layer's_highest_heavy_atom_Å": -3.0, "bader_charge_of_the_bound_molecule_e": -0.1, "binding_energy_eV": {"r²SCAN+rVV10": -2.31, "rev-vdW-DF2": -1.99, "optB88-vdW": -2.47, "HSE06-D3(BJ)": -2.4, "ωB97M-V": -2.63, "spread": "0.64 eV (28%)"}, "vibrations": "estimated", "desorption": {"log10_rate_constant_per_second": {"r²SCAN+rVV10": [-9.6, -4.3, -0.8], "rev-vdW-DF2": [-5.8, -1.3, 1.8], "optB88-vdW": [-11.6, -5.9, -2.1], "HSE06-D3(BJ)": [-10.7, -5.2, -1.5], "ωB97M-V": [-13.4, -7.4, -3.3], "spread": [7.6, 6.1, 5.1]}}}, "other_reactions": [{"equation": "O–H* + HfCl₄ → O–HfCl₃* + HCl", "r²SCAN+rVV10": {"reaction_energy_with_the_by_product_in_the_gas_eV": -0.95}}]}}, "comparison": {"about": "These are calculated steps on ideal slabs, and no forecast of whether or where a film grows, even where the methods agree. A rule that we built on such steps called 22 of 50 published cases of selective deposition rightly (44%), where always saying “no selectivity” gets 25. What follows comes from the same states as the rates above. The precursor's uptake is how often an empty site gains it for at least a second. Where the bound molecule stays that long, every collision is assumed to count, less any that a calculated saddle before that state turns back. Otherwise it's the collisions times the chance of its likeliest reaction that leaves its central atom there. It has a range where a product can fall back or carry that atom off, or where the whole molecule, if it ignored its neighbours, would fill most sites but leaves within a second, as the further step that uses that state up takes a second or no time. Where r²SCAN+rVV10 has a by-product leave within that second, its calculated exit is the further step, and gives no range. By our own criterion the inhibitor stays where a lone molecule takes the layer's form within 100 s at 100 Pa, and then can't return to the gas within a second. A form that loses an H to a metal, or an acidic one to a bare metallic nitride's N or a metal's adsorbed O (whose hop to the metal is assumed), stays instead unless it's over 0.2 eV uphill in free energy, with that H adsorbed or gone as H₂ at 0.1 Pa, and always where we lack the H's energy. The layer is then taken to be complete, unless heat removes one of its molecules, or takes one over the top of a scission on a metal (other than a β hydrogen's), within a second, which may only thin it, and the precursor then has no rate. Nor has it where a form that wouldn't last crosses such a top, or loses one of two fragments other than H, sooner than it returns to the gas. Otherwise, where no form stays the surface is taken to be clean, though a few molecules may still break there, and where only another form does, whose layer wasn't calculated, the precursor has no rate. A layer is full by our own cut-off on what a further molecule gains, and a missing molecule's site is as it was before the inhibitor came. Further bonds, cross-links and reactions of a molecule's leftover ligands are left out, and only a few sorts of loss were searched. A form that has given off a by-product is assumed not to return, though on a hydroxylated oxide it might, by taking a neighbouring OH's proton.", "the_inhibitor's_fate": {"oxidised TiN": {"r²SCAN+rVV10": ["reacts too slowly to stay", "reacts too slowly to stay", "reacts too slowly to stay"], "rev-vdW-DF2": ["reacts too slowly to stay", "reacts too slowly to stay", "reacts too slowly to stay"], "optB88-vdW": ["reacts too slowly to stay", "reacts too slowly to stay", "reacts too slowly to stay"]}, "SiO₂": {"r²SCAN+rVV10": ["stays", "stays", "stays"], "rev-vdW-DF2": ["stays", "stays", "stays"], "optB88-vdW": ["stays", "stays", "stays"], "HSE06-D3(BJ)": ["stays", "stays", "stays"], "ωB97M-V": ["stays", "stays", "stays"]}}, "log10_of_the_precursor's_uptake_on_oxidised TiN_over_that_on_SiO₂": {"without the inhibitor": {"r²SCAN+rVV10": [0.0, 0.0, -0.1], "rev-vdW-DF2": [-0.1, -0.2, -0.2], "optB88-vdW": [0.0, 0.0, -0.1], "spread": [0.1, 0.2, 0.1]}}, "at_250_C": {"the inhibitor": "By r²SCAN+rVV10, on oxidised TiN the inhibitor reacts too slowly to stay, and on SiO₂ it stays. On oxidised TiN that is the result of our closed, ordered layer of O, and a disordered oxide may well take the inhibitor up.", "without the inhibitor": "By r²SCAN+rVV10, on oxidised TiN the precursor is taken up by reacting (O–H* + HfCl₄ → O–HfCl₃* + HCl), at very roughly 10^4 s⁻¹. On oxidised TiN the top is approximate, so the rate is rough. On oxidised TiN part of that reaction's way has no calculated top, so the rate may be too high. On SiO₂ the precursor is taken up by reacting (O–H* + HfCl₄ → O–HfCl₃* + HCl), at about 10^4 s⁻¹. Its calculated uptake is within tenfold on the two by all 3 methods. It's over 1 s⁻¹ on both by all 3 methods."}}, "run_times": {"about": "Measured hours of all the calculations that this pair draws on, most of which other records share. A card is a GPU.", "programs": ["dft", "dft", "PET-MAD-S 1.6.0", "dft-python", "simple-dftd3 1.7"], "r²SCAN+rVV10": {"core_hours": 1639.39}, "rev-vdW-DF2": {"core_hours": 172.06}, "optB88-vdW": {"core_hours": 182.75}, "HSE06-D3(BJ)": {"core_hours": 2.61, "card_hours": 0.23}, "ωB97M-V": {"core_hours": 3.66, "card_hours": 0.49}, "searches, and other runs": {"core_hours": 801.39, "card_hours": 0.23}}}